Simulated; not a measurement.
{"formula": "Mg3Pt3In2", "space_group": "P6_3/mcm", "property": "Bader charges", "method": {"name": "r²SCAN, with Bader's analysis of the density", "program": "our DFT code", "known_error": "In our tests on over 100 crystals, our DFT code's and VASP's mean charges of an element differed by 0.01 e in the median, and by about 0.3 e at most, in perchlorates, where our DFT code's match a calculation with all the electrons."}, "notes": ["A Bader charge is not an oxidation state: in a salt it's usually smaller, and in an alloy it also counts how the atoms share the space.", "Our own script averages the atoms' charges, and gives any maximum of the density on a bond between two like atoms of a non-metal or metalloid to those atoms.", "Electrons between the atoms, as in an electride, count as an atom's unless the density has a maximum there.", "The values leave out spin–orbit coupling."], "values": {"mean_charges_e": {"Mg": 1.58, "Pt": -1.99, "In": 0.62}, "mean_basin_volumes_Å3": {"Mg": 6.9, "Pt": 32.4, "In": 16.3}}, "structure": {"cell": {"a": 7.859, "c": 5.62}, "sites": [["Mg", "6g", 0.2572, 0, 0.25], ["Pt", "6g", 0.6155, 0, 0.25], ["In", "4d", "1/3", "2/3", 0]], "relaxed_in": "r²SCAN", "starting_structure": "a calculated one from the Alexandria database"}, "ground_state": {"method": "r²SCAN", "program": "our DFT code", "energy_above_hull_meV_per_atom": 121, "magnetic_order": "none"}, "run_times": {"this_property": ["Our DFT code, r²SCAN single point with Bader charges (16 atoms, 441 k-points): 61 s on 4 vCPUs (Intel Xeon)."]}}